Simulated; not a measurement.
{"reaction": "Sr(OtBu)2 → Sr(OH)(OtBu) + Me2C=CH2", "what": "Loss of an alkene from OtBu in bis(tert-butoxo)strontium, in the gas", "ligands": {"OtBu": "tert-butoxo", "OH": "hydroxo"}, "about": "Each species is calculated as one uncharged molecule in vacuum, in its lowest form found, whatever its form in a real solid, liquid or vapour. Molecules are chosen to fill series, and some have never been made.", "series": ["Loss of an alkene from OtBu in M(OtBu)2, in the gas", "Loss of an alkene from X in SrX2, in the gas"], "method": {"program": "The DFT code, in Gaussian basis sets, with all electrons and scalar relativity (X2C).", "structures": "Shapes, conformers and spins were searched with the learned potential OrbMol-v2. The lowest few of each spin were then relaxed in PBE0-D3(BJ), which also gave the harmonic vibrations. That used x2c-TZVPPall on C and H, and the energies' basis on other atoms.", "energies": "Single points on those structures, each with a search for lower electronic states, in x2c-TZVPPall (quadruple zeta from K on) with added diffuse functions, and with no counterpoise correction. Open shells are unrestricted, and so is a singlet where that lowers it. Each species has the spin that is lowest in ωB97M-V, which is the main method. ωB97M(2) is a double hybrid.", "CCSD(T)": "On restricted Hartree–Fock orbitals, in x2c-TZVPPall, plus MP2's change on going to x2c-QZVPPall with added diffuse functions. Hf to Hg instead have cc-pwCVTZ-PP and cc-pwCVQZ-PP, with core potentials. The valence is correlated, with any shells just under it, and the rest is frozen. It isn't extrapolated to a complete basis.", "thermal_terms": "An ideal gas at 1 bar, of rigid rotors with PBE0-D3(BJ)'s unscaled harmonic vibrations. The entropy of modes under about 100 cm⁻¹ is damped by Grimme's formula. Only one conformer counts, so entropies and free energies of floppy molecules are rough. All the methods share these terms, and the spin–orbit shift.", "charges_and_bond_orders": "Intrinsic charges and spin populations come from the DFT code's own form of intrinsic atomic orbitals, and bond orders are Wiberg–Mayer indices in similar orbitals.", "spin_orbit_coupling": "Its shift is that of self-consistent two-component PBE0, in a triple-zeta basis with spin–orbit core potentials on heavy atoms. A light degenerate radical has its first-order lowering instead, and a free F, Cl or Br atom has its hydride's shift plus that lowering (an atom's from the DFT code's built-in PBE atom)."}, "check_against_measurements": "This kind of step is unchecked, as the check had no such case. On 16 measured enthalpies of reductive elimination (of H2, CH4, SiH4 or a halogen, mostly from groups 13 and 14), ωB97M-V is off by a mean of 11 kJ/mol (3.7%), and passes the marks that were set beforehand.", "check_of_the_search": "Of 139 random reactions that were searched again, with 2.5 times the effort and other random starts, 0 of 263 species and 2 of 32 saddles came out over 4 kJ/mol lower. The largest fall in a barrier was 41 kJ/mol (13%). The reaction enthalpies moved by a mean of 0.1 kJ/mol (0.04%). That leaves out 1 whose repeat hadn't ended.", "products_less_reactants": {"enthalpy_at_298_K_kJ_per_mol": {"ωB97M-V": 62.5, "PBE0-D3(BJ)": 69.5, "r²SCAN-D4": 66.4, "ωB97M(2)": 66.2, "CCSD(T)": 65.3}, "agreement": "The 5 values agree on its sign. They span 7 kJ/mol, or 11% of ωB97M-V's.", "its_parts_kJ_per_mol": {"ωB97M-V electronic energy": 71.5, "spin–orbit shift": 0.0, "PBE0-D3(BJ) zero-point energy": -11.0, "heating to 298 K": 1.9}, "PBE0-D3(BJ)_entropy_at_298_K_J_per_mol_K": 178, "ωB97M-V_Gibbs_energy_at_1_bar_kJ_per_mol": {"298 K": 10, "500 K": -29, "700 K": -67}, "D3(BJ)_dispersion's_part_of_PBE0's_value_kJ_per_mol": 10.5}, "barrier": {"path": "One step, in the reactant's spin, in which a hydrogen moves from the alkyl group's second carbon to the ligand's donor atom, whose bond to that group breaks. No other mechanism was searched, and one may be faster.", "search": "It's the lowest found in 40 tries with the learned potential OrbMol-v2, refined in PBE0-D3(BJ). Only the potential's own saddle, which lies close by, was followed downhill to both sides.", "check_against_measurements": "This kind of step is unchecked, as the check had no such case. A check on 9 measured activation energies (of β-hydride elimination from alkyls of B, Al and Ga, and of the decay of SiH4, Si2H6 and GeH4) missed its marks, as only 5 gave a saddle in PBE0. With ωB97M-V added for such saddles, 9 of the same cases give one, and ωB97M-V is off by a mean of 10 kJ/mol (6.3%), and most on Si2H6, whose saddle lies under its products. Its changes between like molecules are 83% off, and too few are clear for a verdict.", "from_the_separate_reactants_to_the_saddle_without_tunnelling": {"enthalpy_at_298_K_kJ_per_mol": {"ωB97M-V": 252.9, "PBE0-D3(BJ)": 249.0, "r²SCAN-D4": 246.8, "ωB97M(2)": 256.9, "CCSD(T)": 254.4}, "agreement": "The 5 values agree on its sign. They span 10 kJ/mol, or 4% of ωB97M-V's.", "its_parts_kJ_per_mol": {"ωB97M-V electronic energy": 272.3, "spin–orbit shift": 0.0, "PBE0-D3(BJ) zero-point energy": -19.3, "heating to 298 K": -0.1}, "PBE0-D3(BJ)_entropy_at_298_K_J_per_mol_K": -7, "ωB97M-V_Gibbs_energy_at_1_bar_kJ_per_mol": {"298 K": 255, "500 K": 256, "700 K": 258}, "D3(BJ)_dispersion's_part_of_PBE0's_value_kJ_per_mol": -3.6}, "saddle_in_PBE0-D3(BJ)": {"imaginary_wavenumber_cm⁻¹": 1111, "breaking": [{"bond": "C–H", "length_Å": 1.63, "order": 0.35}, {"bond": "O–C", "length_Å": 1.524, "order": 0.81}], "forming": [{"bond": "O–H", "length_Å": 1.096, "order": 0.5}], "moving_hydrogen's_intrinsic_charge_e": 0.33, "centre's_intrinsic_charge_e": 1.9, "atoms_Å": "Sr 0.000 0.000 0.000; C 1.326 -3.786 -1.632; C 1.574 -3.118 -0.280; C 3.069 -2.866 -0.099; C 1.068 -4.026 0.839; O 0.890 -1.907 -0.235; H 1.844 -4.745 -1.713; H 1.677 -3.137 -2.438; H 0.257 -3.959 -1.771; H 3.645 -3.794 -0.129; H 3.252 -2.378 0.861; H 3.436 -2.210 -0.892; H 1.235 -3.550 1.808; H 1.576 -4.993 0.840; H -0.004 -4.201 0.722; C -0.187 3.944 1.945; C -0.667 2.858 1.046; C -1.961 2.194 1.480; C -0.691 3.213 -0.430; O 0.460 1.854 1.260; H 0.078 4.869 1.433; H -0.830 4.136 2.803; H 0.811 2.655 1.920; H -2.218 1.283 0.902; H -2.805 2.872 1.340; H -1.906 1.918 2.533; H 0.259 3.660 -0.724; H -0.880 2.348 -1.098; H -1.491 3.924 -0.641"}}, "rates": {"method": "Transition-state theory for this one path, with no tunnelling or recrossing. It's capped where the step or its reverse would outrun the collisions of hard spheres 5 Å across. It's the forward rate alone, in the high-pressure limit, so a small molecule at a reactor's pressure can be far slower, and a surface far faster. The rates aren't checked against measurements, and an error of 10 kJ/mol changes one 8-fold at 300 °C. The methods share their entropies, whose error can be tenfold too, and isn't in the spread.", "200 °C": {"log10_of_the_rate_per_s": {"ωB97M-V": -15.3, "PBE0-D3(BJ)": -14.8, "r²SCAN-D4": -14.6, "ωB97M(2)": -15.7, "CCSD(T)": -15.4}, "spread_across_methods_in_powers_of_ten": 1.1, "in_ωB97M-V": {"set_by": "the saddle", "ΔH_kJ_per_mol": 253, "log10_of_the_prefactor_of_exp(−ΔH/RT)_per_s": 12.7}}, "300 °C": {"log10_of_the_rate_per_s": {"ωB97M-V": -10.3, "PBE0-D3(BJ)": -10.0, "r²SCAN-D4": -9.8, "ωB97M(2)": -10.7, "CCSD(T)": -10.5}, "spread_across_methods_in_powers_of_ten": 0.9, "in_ωB97M-V": {"set_by": "the saddle", "ΔH_kJ_per_mol": 253, "log10_of_the_prefactor_of_exp(−ΔH/RT)_per_s": 12.8}}, "400 °C": {"log10_of_the_rate_per_s": {"ωB97M-V": -6.8, "PBE0-D3(BJ)": -6.5, "r²SCAN-D4": -6.3, "ωB97M(2)": -7.1, "CCSD(T)": -6.9}, "spread_across_methods_in_powers_of_ten": 0.8, "in_ωB97M-V": {"set_by": "the saddle", "ΔH_kJ_per_mol": 253, "log10_of_the_prefactor_of_exp(−ΔH/RT)_per_s": 12.8}}}, "species": [{"species": "Sr(OtBu)2", "name": "bis(tert-butoxo)strontium", "formula": "C8H18O2Sr", "spin": "singlet", "starts_relaxed": {"by the learned potential": 32, "by DFT, until clearly higher": 3}, "in_PBE0-D3(BJ)": {"bonds_to_the_centre": [{"ligand": "OtBu", "count": 2, "distances_Å": {"Sr–O": 2.152}, "bond_order": 0.33, "relaxed_force_constant_N_per_m": 201, "ligand's_intrinsic_charge_e": -0.96}], "angles_degrees": {"O–Sr–O": [138]}, "centre's_charge_e": {"intrinsic": 1.92, "Bader": 1.65}, "dipole_moment_D": 4.19, "highest_filled_level_eV": -6.32, "orbital_gap_eV": 4.92, "zero_point_energy_kJ_per_mol": 652.4, "entropy_at_298_K_J_per_mol_K": 545, "strongest_harmonic_infrared_bands_[cm⁻¹,km/mol]": [[1034, 338], [1243, 428], [3031, 161], [3116, 175], [3118, 286]], "atoms_Å": "Sr 0.000 0.000 0.000; C 2.916 -3.128 0.649; C 1.438 -3.054 1.035; C 1.310 -3.064 2.559; C 0.702 -4.263 0.456; O 0.885 -1.890 0.527; H 3.394 -4.036 1.026; H 3.448 -2.265 1.055; H 3.015 -3.112 -0.439; H 1.736 -3.969 3.001; H 0.257 -3.005 2.844; H 1.827 -2.199 2.981; H -0.356 -4.216 0.723; H 1.108 -5.208 0.827; H 0.781 -4.258 -0.634; C -0.099 3.112 2.858; C -1.161 2.807 1.801; C -2.471 2.426 2.491; C -1.386 4.046 0.934; O -0.735 1.757 1.002; H -0.395 3.937 3.511; H 0.073 2.228 3.476; H 0.842 3.379 2.372; H -3.232 2.198 1.742; H -2.846 3.229 3.131; H -2.320 1.537 3.108; H -0.455 4.321 0.431; H -2.137 3.834 0.170; H -1.725 4.903 1.522"}}, {"species": "Sr(OH)(OtBu)", "name": "(tert-butoxo)(hydroxo)strontium", "formula": "C4H10O2Sr", "spin": "singlet", "starts_relaxed": {"by the learned potential": 32, "by DFT, until clearly higher": 2}, "in_PBE0-D3(BJ)": {"bonds_to_the_centre": [{"ligand": "OH", "count": 1, "distances_Å": {"Sr–O": 2.147}, "bond_order": 0.35, "relaxed_force_constant_N_per_m": 202, "ligand's_intrinsic_charge_e": -0.96}, {"ligand": "OtBu", "count": 1, "distances_Å": {"Sr–O": 2.156}, "bond_order": 0.32, "relaxed_force_constant_N_per_m": 193, "ligand's_intrinsic_charge_e": -0.96}], "angles_degrees": {"O–Sr–O": [140]}, "centre's_charge_e": {"intrinsic": 1.92, "Bader": 1.66}, "dipole_moment_D": 3.75, "highest_filled_level_eV": -6.35, "orbital_gap_eV": 5.03, "zero_point_energy_kJ_per_mol": 358.2, "entropy_at_298_K_J_per_mol_K": 433, "strongest_harmonic_infrared_bands_[cm⁻¹,km/mol]": [[400, 134], [508, 208], [1041, 155], [1253, 264], [3115, 125]], "atoms_Å": "Sr 0.000 0.000 0.000; O -0.639 1.543 -1.349; H -0.776 2.240 -1.984; C 3.767 -0.550 1.952; C 3.041 -1.500 0.998; C 2.859 -2.858 1.678; C 3.873 -1.676 -0.272; O 1.801 -0.976 0.674; H 3.174 -0.411 2.859; H 4.752 -0.927 2.239; H 3.897 0.425 1.476; H 2.258 -2.742 2.582; H 3.814 -3.311 1.954; H 2.335 -3.541 1.005; H 4.863 -2.091 -0.062; H 3.359 -2.349 -0.963; H 4.003 -0.712 -0.768"}}, {"species": "Me2C=CH2", "name": "isobutene", "formula": "C4H8", "smiles": "C=C(C)C", "spin": "singlet"}], "run_times": ["search over shapes, conformers and spins, with the learned potential OrbMol-v2, 3 runs (12 to 29 atoms): 18 to 115 s each on 4 vCPUs (AMD EPYC, Intel Xeon).", "PBE0-D3(BJ) relaxations and vibrations, in the DFT code (29 atoms): 317 s on 16 vCPUs (AMD EPYC).", "single points in four functionals, with PBE0's charges and bond orders, in the DFT code, 2 runs (29 atoms): 196 to 202 s each on 16 vCPUs (AMD EPYC).", "PBE0-D3(BJ) relaxations and vibrations, in the DFT code (17 atoms): 250 s on 8 vCPUs (AMD EPYC).", "single points in four functionals, with PBE0's charges and bond orders, in the DFT code (17 atoms): 123 s on 8 vCPUs (AMD EPYC).", "PBE0-D3(BJ) relaxations and vibrations, in the DFT code (12 atoms): 16 s on 4 vCPUs (AMD EPYC).", "single points in four functionals, with PBE0's charges and bond orders, in the DFT code (12 atoms): 53 s on 4 vCPUs (AMD EPYC).", "PBE0 single points without and with spin–orbit coupling, in the DFT code, 2 runs (29 atoms): 33 to 55 s each on 8 vCPUs (AMD EPYC).", "CCSD(T) in a triple-zeta basis, and MP2 in a quadruple-zeta one, in the DFT code, 2 runs (29 atoms): 39 to 40 s each on one H200.", "PBE0 single points without and with spin–orbit coupling, in the DFT code, 2 runs (12 to 17 atoms): 4 to 18 s each on 4 vCPUs (AMD EPYC).", "CCSD(T) in a triple-zeta basis, and MP2 in a quadruple-zeta one, in the DFT code (17 atoms): 455 s on 16 vCPUs (AMD EPYC).", "CCSD(T) in a triple-zeta basis, and MP2 in a quadruple-zeta one, in the DFT code (12 atoms): 16 s on 8 vCPUs (AMD EPYC).", "search for the saddle point, with the learned potential OrbMol-v2 (29 atoms): 941 s on 4 vCPUs (AMD EPYC).", "PBE0-D3(BJ) saddle search and vibrations, in the DFT code (29 atoms): 221 s on 16 vCPUs (AMD EPYC)."]}